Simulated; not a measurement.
{"formula": "ZnAlSbTe", "space_group": "R3m", "property": "point defect", "of": {"defect": "Li on Zn's site"}, "method": {"name": "DD-RSH-CAM supercell at one k-point, with the atoms held where r²SCAN+rVV10 left them after a search in PBEsol, and corrected for its size", "program": "VASP 6.6.1, with our DFT code for the band gap and the permittivities, and pydefect 0.10.1 for the correction", "known_error": "Four deep acceptors' levels were 0.4 to 1.2 eV deeper than measured."}, "notes": ["Charges from +1 to −1 were calculated, in a supercell of 48 atoms whose images lie 11.5 Å apart. There, at one mean-value k-point, away from Γ, VASP relaxed eight defect structures with PBEsol, and then, with r²SCAN+rVV10, the best at each charge that the defect held. A relaxation stops, often at its first step in the second functional, once it is predicted to gain under 4 meV more in the first or 8 meV in the second, and that gain is counted. One that runs out of steps may have up to 50 meV left. The size correction (after Kumagai and Oba) uses a static permittivity of 11.0 to 11.2 by axis.", "Only the nearest neighbours are listed, so longer bonds may be left out.", "A shallow level's depth isn't the hybrid's own, since the model takes its mass and permittivity from the study in r²SCAN.", "The remaining notes are on the crystal's structure and ground state.", "The gap in r²SCAN+rVV10 is typically 20 to 30% too narrow, by our tests.", "With spin–orbit coupling a gap in r²SCAN+rVV10 is usually too narrow, so it needn't be nearer the real one than the gap without."], "caution": "Some of these results are doubtful; see the notes after them.", "structure": {"cell": {"a": 4.33, "c": 21.197}, "sites": [["Zn", "3a", 0, 0, 0], ["Al", "3a", 0, 0, 0.4969], ["Sb", "3a", 0, 0, 0.1229], ["Te", "3a", 0, 0, 0.6225]], "relaxed_in": "r²SCAN+rVV10", "starting_structure": "a calculated one from the Alexandria database"}, "values": {"host_band_gap_eV": 2.28, "stable_charges": [0, -1], "transition_levels": [{"charges": "0/-1", "above_valence_band_eV": 0.05, "below_conduction_band_eV": 2.23, "kind": "shallow acceptor"}]}, "ground_state": {"method": "r²SCAN+rVV10", "program": "our DFT code", "energy_above_hull_meV_per_atom": 9, "magnetic_order": "none"}, "notes_on_the_results": {"notes": ["VASP then ran DD-RSH-CAM on two of the defect's structures and on the perfect cell, with the atoms held. Those are the states that were stable in r²SCAN or might become so, and the hybrid hasn't tested any other charge. The valence-band top is the perfect cell's highest level, moved by r²SCAN's step from its k-point to the true top, and the gap of 2.3 eV is DD-RSH-CAM's by our DFT code. These values leave out spin–orbit coupling, which narrows the ground state's gap by 0.22 eV. DD-RSH-CAM's share of exact exchange falls from 100% at short range to 11% at long range, which is the inverse of the crystal's electronic permittivity, and is half way between at 0.4 Å.", "As the Fermi level rises through the gap, the defect's charge goes from 0 to −1. (0/−1) is shallow: no deeper state of its hole was found, and a hydrogen-like model with a calculated band mass of 0.49 free-electron masses binds it by roughly 0.054 eV. No positive state was found to be stable in the gap.", "Counting from the valence-band top, the study from r²SCAN+rVV10's energies, in HSE06's gap of 2.1 eV, has (0/−1) shallow, about 0.054 eV from the valence-band top by a hydrogen-like model.", "At a charge of −1, it has 1 Sb at 2.66 Å and 3 Te at 2.67 Å, where Zn had 1 Sb at 2.60 Å and 3 Te at 2.67 Å.", "In DD-RSH-CAM some of the charge is in a band at a charge of 0, so that state is left out.", "These further numbers aren't settled. A state at a charge of 0 isn't counted, since some of the charge is in a band. If it is counted, then by DD-RSH-CAM's own states, at 0 and −1, (0/−1) lies 0.21 eV above the valence-band top. The energy of so spread a hole depends on the cell. At its one k-point, the perfect crystal's highest filled level lies 0.15 eV below the valence-band top, and the hole gains up to 0.18 eV by exchange with itself."]}, "run_times": {"this_property": ["Our DFT code, r²SCAN DFPT permittivity and Born charges with their ground state (4 atoms, 196 k-points, further k-points of its own for the field's response): 53 s on 4 vCPUs (AMD EPYC 9R45).", "Our DFT code, RPA@r²SCAN dielectric matrix at one q-point with its ground state (4 atoms, 4 k-points, 1,030 empty bands, 150 eV screening cutoff): 4 s on 16 vCPUs (AMD EPYC).", "Our DFT code, DD-RSH-CAM single point (4 atoms, 108 k-points): 11 s on 16 vCPUs (AMD EPYC).", "Our DFT code, r²SCAN single point, 2 runs (4 atoms): 4 s (108 k-points) and 7 s (392 k-points) on 4 vCPUs (Intel Xeon 6975P-C).", "Our DFT code, r²SCAN single point with band energies, 3 runs (4 atoms): from 6 s (196 k-points, bands at 4 k-points) to 7 s (108 k-points, bands at 9 k-points) on 4 vCPUs, summing to 20 s.", "Our DFT code, HSE06 single point (4 atoms, 108 k-points): 27 s on 16 vCPUs (AMD EPYC).", "Our DFT code, r²SCAN DFPT Γ-point phonons, permittivity and Born charges with their ground state (4 atoms, 196 k-points, further k-points of its own for the field's response): 30 s on 16 vCPUs (AMD EPYC).", "pydefect, finite-size charge corrections, 8 runs: 2 to 3 s each on 4 vCPUs (AMD EPYC), summing to 17 s.", "Its runs, timed or not, include those on the perfect crystal, and the semilocal search for the defect's structures."]}}